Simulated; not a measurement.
{"formula": "La3IrPt", "space_group": "C2/m", "property": "orbital make-up of the electronic states", "method": {"name": "r²SCAN, with Löwdin's projections of the states", "program": "our DFT code", "known_error": "In our tests on 61 crystals, our DFT code and VASP agreed within 0.05 eV on a centre and 1 point on a share nine times in ten, but another choice of orbitals often changes a share by 10 to 60% of itself, and typically moves a centre by 0.1 eV, or by 0.3 for an early metal's d and 0.7 for a metal's p."}, "notes": ["Our DFT code projects the states on free atoms' orbitals, made orthogonal by Löwdin's method, and our own script averages over energy, so counts and shares are approximate.", "A shell's centre is the mean energy of the middle 80% of its filled states, over all its element's atoms, and its marks are the means around their 10% and 90% points. Its count includes its share of the bonds, so a formally empty shell has one too.", "Energies are from the Fermi level, and states are counted down to −12 eV, or −17 for La 5d. A shell may have gaps between its marks, so its centre is a mean and needn't be a level. Weight in a distant band can pull a mark far out, and the centre too.", "Densities of states are of both spins, and are converged to about 5%, except beside narrow peaks and in dips. Those at the Fermi level are averaged over about 0.1 eV, so beside a steep edge they take in its tail.", "The rest of the states lies in shells that aren't named, such as most elements' outer s, or in no orbital, as between the atoms. Most metals' empty p shells aren't projected on, so their neighbours' counts and shares take in part of that weight.", "The d shell of La is wide enough to take in part of the neighbours' states, so its weight in the filled states and at the Fermi level can be too high.", "The f shell of La is empty in the free atom, so its count is mixed in from other states, and its weight in the filled states and at the Fermi level depends much on the projection.", "These states are calculated without spin–orbit coupling, which would split Ir 5d and Pt 5d."], "values": {"filled_shells": {"La 5d": {"electrons_per_atom": 2.0, "centre_eV": -2.35, "lower_mark_eV": -4.1, "upper_mark_eV": -0.3}, "La 4f": {"electrons_per_atom": 0.2, "centre_eV": -2.46, "lower_mark_eV": -3.9, "upper_mark_eV": -0.3}, "Ir 5d": {"electrons_per_atom": 8.0, "centre_eV": -2.68, "lower_mark_eV": -3.6, "upper_mark_eV": -2.2}, "Pt 5d": {"electrons_per_atom": 8.9, "centre_eV": -3.73, "lower_mark_eV": -4.2, "upper_mark_eV": -2.9}}, "states_at_the_fermi_level_per_eV_per_atom": 0.67, "mean_states_per_eV_per_atom_in_ranges_from_the_fermi_level": {"−1.5 to 0 eV": 0.51, "−0.3 to 0 eV": 0.57, "0 to 0.3 eV": 0.76, "0 to 1.5 eV": 1.2}, "shares_at_the_fermi_level_percent": {"La 5d": 62, "La 4f": 7, "Ir 5d": 3, "Pt 5d": 3, "the rest": 25}, "states_at_the_fermi_level_per_eV_per_atom_of_its_element": {"La 5d": 0.69, "La 4f": 0.072, "Ir 5d": 0.11, "Pt 5d": 0.084}}, "structure": {"cell": {"a": 15.131, "b": 4.34, "c": 9.866, "beta": 106.38}, "sites": [["La", "4i", 0.0307, 0, 0.3034], ["La", "4i", 0.3059, 0, 0.3656], ["La", "4i", 0.3552, 0, 0.9978], ["Ir", "4i", 0.1632, 0, 0.8146], ["Pt", "4i", 0.3383, 0, 0.6846]], "relaxed_in": "r²SCAN", "starting_structure": "a calculated one from the Alexandria database"}, "ground_state": {"method": "r²SCAN", "program": "our DFT code", "energy_above_hull_meV_per_atom": 28, "magnetic_order": "none"}, "notes_on_the_results": {"notes": ["Within 1.5 eV of the Fermi level the density of states, per eV and atom and averaged over about 0.1 eV, is highest (1.67) at +1.05 eV. Within 1.5 eV of the Fermi level it is lowest (0.23) at the lower end of that range."]}, "run_times": {"this_property": ["Our DFT code, r²SCAN single point with density of states (10 atoms, 324 k-points, 1,792-point k-mesh for the density of states): 81 s on 16 vCPUs (AMD EPYC)."]}}